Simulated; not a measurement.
{"material": "amorphous SiO₂ on Ga₂AsSb", "family": "amorphous insulators on silicon, germanium and other cubic channels", "design": {"channel": "Ga2AsSb", "host": "Si", "guest": null, "share": 0.1, "nitrogen": 0}, "what": "one periodic stack of amorphous SiO₂ and Ga₂AsSb(001), with two interfaces", "formula": "Ga48As20O118Sb20Si53", "method": "A stack is periodic, with two abrupt interfaces on Ga₂AsSb(001), and has no native oxide, interlayer, hydrogen or fixed charge. Both of the channel's faces end in Ga. The insulator has just enough extra anions to take the electrons of the faces' cut bonds. The channel is an unstrained, ordered cell of eight atoms, and not a random alloy. The insulator was melted and quenched between the faces by the learned potential PET-MAD, with every mass set to 25 u, under restraints that keep the channel whole, its back bonds free of anions, the anions apart and the film unpolarised. Then r²SCAN relaxed it for up to about eight steps at one k-point, with the channel's inner planes held, and lined up the two sides by the potentials at their atoms. The insulator's edges are medians over 6 cells of the glass alone, which PET-MAD quenched and r²SCAN relaxed. They are from PBE0 with 1/ε∞ of exact exchange, in one snapshot of PET-MAD's zero-point and 300 K vibrations. The channel's edges are HSE06's at r²SCAN's lattice, with the valence edge raised as spin–orbit coupling raises r²SCAN's. The code is our DFT code, but for the channel's lattice and spin–orbit shift and the glass's ε∞, which are VASP's.", "check_against_measurements": {"summary": "This method failed its check, against internal photoemission from one group on 12 channels and photoemission from seven groups on silicon. Between channels, a change in the insulator's conduction edge over the channel's valence edge was 0.68 eV off (root mean square), where 0.5 was allowed and predicting no change gives 0.70. A change of insulator was 0.69 eV off for electrons, against 0.64, and 0.87 for holes, against 0.92. Without silica, both were about twice as far off as predicting no change. Against internal photoemission, the conduction edges of insulators other than silica lay 0.5 eV too low on silicon, on average, and 0.5 eV too high on germanium. Barriers for holes were 0.7 eV too high on average, and Al₂O₃'s and HfO₂'s on silicon 0.9 to 2.3 eV too high. Nine of the alloy channels weren't compared, SiGe among them. The channel's gap, which the barrier for electrons subtracts, is unchecked, as are the density, the permittivity and the bonds.", "properties": {}}, "caveats": ["The potential feels no long-range field, and it sets where the ions near the interface end up, and so the interface's dipole. Melting eight pairs again in r²SCAN moved their mean barriers by up to 0.7 eV, and the standard errors leave that out.", "A stack has a gap if r²SCAN gives it over 0.3 eV at its one k-point. The others are averaged in, and the mean is unsound if they are the majority.", "By our own rule, a cell is partly crystallised if its cations' strongest Bragg peak is over half a perfect crystal's. Glassy ones have 0.15 to 0.4 of it, and some lie between.", "The hybrid's gaps of these glasses can miss those of real films by about 2 eV either way. Silica's is 9.9 eV against a measured 8.9 (Afanas'ev and Stesmans, 2000)."], "this_stack": {"electron_barrier_ev": 3.608, "hole_barrier_ev": 5.817, "r2scan_gap_at_one_k_point_ev": 1.222}, "mean_of_all_stacks": {"electron_barrier_ev": 3.805, "hole_barrier_ev": 5.62, "percent_with_a_gap": 80.0}, "partly_crystallised": false, "strongest_bragg_peak_of_the_cations": 0.178, "mean_atom_of_the_channel_faces": {"bonds_to_insulator_anions": 1.938, "bonds_to_insulator_cations": 0.188, "bonds_along_the_face": 0.0, "share_with_under_four_bonds": 0.062}, "largest_force_left_ev_angstrom": 0.041, "quench_ps": 13.8, "structure_from_learned_potential": {"lattice_angstrom": [[11.814, 0.0, 0.0], [0.0, 11.814, 0.0], [0.0, 0.0, 33.075]], "sites_fractional": [["Ga", 0.02, 0.9846, 0.434], ["Ga", 0.2429, 0.2771, 0.444], ["Ga", 0.0133, 0.4821, 0.4399], ["Ga", 0.2534, 0.7768, 0.4396], ["Ga", 0.4784, 0.9784, 0.4474], ["Ga", 0.8004, 0.2967, 0.4481], ["Ga", 0.4788, 0.4369, 0.4468], ["Ga", 0.8093, 0.7995, 0.4511], ["As", 0.1294, 0.3747, 0.3938], ["Sb", 0.3769, 0.1351, 0.4051], ["As", 0.1383, 0.8748, 0.3894], ["Sb", 0.3814, 0.6162, 0.4063], ["As", 0.6407, 0.3746, 0.4023], ["Sb", 0.8762, 0.1269, 0.4028], ["As", 0.6375, 0.8825, 0.4069], ["Sb", 0.8891, 0.6388, 0.4046], ["Ga", 0.0061, 0.2447, 0.3555], ["Ga", 0.2516, 0.0139, 0.3545], ["Ga", 0.0123, 0.7496, 0.3538], ["Ga", 0.2483, 0.507, 0.356], ["Ga", 0.5175, 0.2521, 0.3583], ["Ga", 0.7394, 0.0041, 0.3582], ["Ga", 0.516, 0.7503, 0.3612], ["Ga", 0.7456, 0.5096, 0.3589], ["As", 0.125, 0.125, 0.3125], ["Sb", 0.375, 0.375, 0.3125], ["As", 0.125, 0.625, 0.3125], ["Sb", 0.375, 0.875, 0.3125], ["As", 0.625, 0.125, 0.3125], ["Sb", 0.875, 0.375, 0.3125], ["As", 0.625, 0.625, 0.3125], ["Sb", 0.875, 0.875, 0.3125], ["Ga", 0.0087, 0.0, 0.2679], ["Ga", 0.2413, 0.25, 0.2679], ["Ga", 0.0087, 0.5, 0.2679], ["Ga", 0.2413, 0.75, 0.2679], ["Ga", 0.5087, 0.0, 0.2679], ["Ga", 0.7413, 0.25, 0.2679], ["Ga", 0.5087, 0.5, 0.2679], ["Ga", 0.7413, 0.75, 0.2679], ["As", 0.125, 0.375, 0.2232], ["Sb", 0.375, 0.125, 0.2232], ["As", 0.125, 0.875, 0.2232], ["Sb", 0.375, 0.625, 0.2232], ["As", 0.625, 0.375, 0.2232], ["Sb", 0.875, 0.125, 0.2232], ["As", 0.625, 0.875, 0.2232], ["Sb", 0.875, 0.625, 0.2232], ["Ga", 0.0087, 0.25, 0.1786], ["Ga", 0.2413, 0.0, 0.1786], ["Ga", 0.0087, 0.75, 0.1786], ["Ga", 0.2413, 0.5, 0.1786], ["Ga", 0.5087, 0.25, 0.1786], ["Ga", 0.7413, 0.0, 0.1786], ["Ga", 0.5087, 0.75, 0.1786], ["Ga", 0.7413, 0.5, 0.1786], ["As", 0.125, 0.125, 0.1339], ["Sb", 0.375, 0.375, 0.1339], ["As", 0.125, 0.625, 0.1339], ["Sb", 0.375, 0.875, 0.1339], ["As", 0.625, 0.125, 0.1339], ["Sb", 0.875, 0.375, 0.1339], ["As", 0.625, 0.625, 0.1339], ["Sb", 0.875, 0.875, 0.1339], ["Ga", 0.0064, 0.0007, 0.0897], ["Ga", 0.2393, 0.251, 0.0926], ["Ga", 0.0108, 0.5069, 0.0872], ["Ga", 0.2437, 0.7418, 0.0868], ["Ga", 0.507, 0.0049, 0.0898], ["Ga", 0.7432, 0.242, 0.091], ["Ga", 0.5074, 0.5035, 0.0864], ["Ga", 0.7431, 0.7474, 0.0874], ["As", 0.1368, 0.376, 0.0474], ["Sb", 0.3851, 0.1498, 0.0488], ["As", 0.1218, 0.8785, 0.0443], ["Sb", 0.3656, 0.616, 0.0356], ["As", 0.6413, 0.3763, 0.0485], ["Sb", 0.8573, 0.1039, 0.0458], ["As", 0.6191, 0.8742, 0.0479], ["Sb", 0.8831, 0.6337, 0.0362], ["Ga", 0.9994, 0.2508, 0.0181], ["Ga", 0.2574, 0.0077, 0.0135], ["Ga", 0.9913, 0.7975, 0.9898], ["Ga", 0.2355, 0.4741, 0.9859], ["Ga", 0.5379, 0.2543, 0.0012], ["Ga", 0.6937, 0.0061, 0.9953], ["Ga", 0.4838, 0.7829, 0.002], ["Ga", 0.7894, 0.4519, 0.002], ["Si", 0.7201, 0.6038, 0.7555], ["Si", 0.0091, 0.3529, 0.8652], ["O", 0.4679, 0.3457, 0.6826], ["Si", 0.6791, 0.0771, 0.5533], ["Si", 0.3603, 0.6302, 0.7146], ["Si", 0.2509, 0.4758, 0.5055], ["O", 0.5283, 0.3047, 0.7537], ["Si", 0.7033, 0.2122, 0.9012], ["O", 0.2452, 0.4965, 0.8396], ["Si", 0.5281, 0.2871, 0.5288], ["Si", 0.6084, 0.2279, 0.7831], ["Si", 0.6687, 0.451, 0.5857], ["O", 0.5364, 0.507, 0.9125], ["O", 0.2157, 0.241, 0.5979], ["O", 0.3273, 0.4664, 0.9424], ["O", 0.5557, 0.9193, 0.726], ["O", 0.4081, 0.5266, 0.7425], ["O", 0.3273, 0.5895, 0.5131], ["Si", 0.0879, 0.3779, 0.7386], ["O", 0.4242, 0.0404, 0.6335], ["O", 0.1632, 0.8567, 0.7459], ["O", 0.9238, 0.5877, 0.9364], ["Si", 0.1464, 0.986, 0.5726], ["Si", 0.0492, 0.5414, 0.9245], ["Si", 0.9165, 0.2466, 0.9471], ["O", 0.371, 0.6396, 0.59], ["Si", 0.9729, 0.8411, 0.8905], ["O", 0.2663, 0.8293, 0.9301], ["O", 0.8944, 0.4113, 0.4591], ["Si", 0.6706, 0.8321, 0.5299], ["O", 0.8901, 0.0988, 0.8046], ["O", 0.5418, 0.2239, 0.6222], ["Si", 0.811, 0.6914, 0.6878], ["O", 0.8806, 0.3663, 0.6845], ["O", 0.9511, 0.8819, 0.4722], ["O", 0.7673, 0.1667, 0.8612], ["Si", 0.5526, 0.0899, 0.6319], ["Si", 0.6529, 0.8161, 0.9304], ["Si", 0.2898, 0.6214, 0.8321], ["O", 0.5707, 0.6884, 0.6273], ["O", 0.9145, 0.321, 0.8312], ["O", 0.9582, 0.2942, 0.5558], ["O", 0.5902, 0.3933, 0.5514], ["O", 0.198, 0.0679, 0.5378], ["O", 0.8951, 0.7321, 0.8772], ["O", 0.3015, 0.2728, 0.725], ["Si", 0.0005, 0.3682, 0.6599], ["O", 0.3859, 0.1409, 0.8691], ["O", 0.7069, 0.8013, 0.5757], ["Si", 0.3338, 0.9379, 0.9466], ["Si", 0.5693, 0.0553, 0.7184], ["Si", 0.8726, 0.4617, 0.7196], ["O", 0.4507, 0.7192, 0.7447], ["O", 0.0111, 0.172, 0.9695], ["O", 0.1024, 0.8215, 0.8746], ["Si", 0.2618, 0.9433, 0.7334], ["O", 0.4917, 0.3189, 0.9551], ["O", 0.39, 0.836, 0.4607], ["O", 0.1258, 0.3123, 0.8435], ["Si", 0.831, 0.2152, 0.8219], ["Si", 0.0542, 0.5981, 0.5322], ["Si", 0.497, 0.3478, 0.6358], ["O", 0.5883, 0.1409, 0.9056], ["O", 0.7573, 0.4754, 0.7448], ["Si", 0.1222, 0.1227, 0.5015], ["Si", 0.6689, 0.4724, 0.9125], ["O", 0.6217, 0.0341, 0.5951], ["O", 0.0257, 0.6945, 0.7583], ["O", 0.8964, 0.3449, 0.9833], ["O", 0.4211, 0.6121, 0.8183], ["O", 0.5177, 0.3266, 0.4821], ["O", 0.6243, 0.0668, 0.6735], ["O", 0.9928, 0.4427, 0.6193], ["Si", 0.6205, 0.8921, 0.8398], ["Si", 0.4867, 0.8537, 0.7609], ["Si", 0.1573, 0.7241, 0.7566], ["O", 0.23, 0.6618, 0.7199], ["O", 0.5379, 0.9969, 0.8479], ["O", 0.098, 0.4653, 0.9602], ["Si", 0.2955, 0.6733, 0.5512], ["O", 0.9829, 0.7047, 0.5161], ["Si", 0.4414, 0.4118, 0.9249], ["Si", 0.4183, 0.2589, 0.8474], ["Si", 0.1966, 0.752, 0.9], ["O", 0.6091, 0.5866, 0.7824], ["O", 0.1784, 0.4172, 0.7719], ["O", 0.2414, 0.4109, 0.5481], ["O", 0.3082, 0.4131, 0.4667], ["O", 0.7124, 0.4806, 0.9576], ["O", 0.4528, 0.1285, 0.7132], ["O", 0.8135, 0.6821, 0.7778], ["O", 0.4365, 0.9743, 0.9177], ["Si", 0.8277, 0.6481, 0.9082], ["O", 0.9278, 0.9473, 0.8636], ["O", 0.157, 0.7864, 0.4818], ["Si", 0.1297, 0.1732, 0.6279], ["O", 0.3247, 0.8028, 0.5378], ["O", 0.3782, 0.8999, 0.9921], ["Si", 0.4787, 0.6011, 0.7759], ["O", 0.5554, 0.826, 0.8013], ["O", 0.1381, 0.0436, 0.462], ["O", 0.9691, 0.4324, 0.7525], ["O", 0.7521, 0.7228, 0.9384], ["O", 0.8911, 0.5809, 0.6952], ["O", 0.5391, 0.232, 0.8251], ["O", 0.6922, 0.6662, 0.7123], ["Si", 0.8862, 0.1966, 0.5319], ["O", 0.6966, 0.583, 0.5777], ["O", 0.0702, 0.894, 0.547], ["O", 0.1315, 0.6518, 0.9234], ["O", 0.744, 0.7639, 0.4976], ["O", 0.5385, 0.794, 0.5234], ["Si", 0.2018, 0.1806, 0.717], ["O", 0.6, 0.1212, 0.9903], ["O", 0.7972, 0.2363, 0.498], ["O", 0.7918, 0.3936, 0.5872], ["O", 0.6361, 0.8187, 0.8802], ["O", 0.3961, 0.6251, 0.6688], ["O", 0.2214, 0.6868, 0.7968], ["O", 0.3839, 0.383, 0.6109], ["O", 0.1651, 0.2477, 0.4897], ["O", 0.6265, 0.107, 0.7587], ["O", 0.3666, 0.9153, 0.7637], ["O", 0.8065, 0.1226, 0.5623], ["O", 0.0757, 0.0669, 0.6035], ["O", 0.7919, 0.1932, 0.9383], ["O", 0.2909, 0.6985, 0.8709], ["O", 0.873, 0.7945, 0.7121], ["O", 0.2459, 0.0359, 0.9589], ["O", 0.1183, 0.5229, 0.494], ["Si", 0.4887, 0.0644, 0.8867], ["O", 0.9606, 0.5162, 0.5502], ["O", 0.975, 0.8546, 0.9395], ["O", 0.3287, 0.2975, 0.8125], ["O", 0.6821, 0.3456, 0.8938], ["O", 0.7483, 0.5569, 0.8848], ["O", 0.2915, 0.9271, 0.6857], ["O", 0.9696, 0.2879, 0.905], ["O", 0.4523, 0.9905, 0.5031], ["Si", 0.6919, 0.6957, 0.6055], ["O", 0.7012, 0.9354, 0.9464], ["O", 0.2201, 0.0682, 0.7431], ["O", 0.242, 0.9361, 0.6034], ["O", 0.5998, 0.1726, 0.533], ["O", 0.9239, 0.883, 0.7851], ["Si", 0.9092, 0.7688, 0.7595], ["O", 0.0881, 0.2405, 0.7342], ["O", 0.0218, 0.2425, 0.6435], ["Si", 0.0443, 0.8244, 0.505], ["O", 0.4014, 0.2611, 0.5466], ["Si", 0.3364, 0.9372, 0.6393], ["O", 0.5393, 0.7707, 0.9513], ["Si", 0.925, 0.4104, 0.5784], ["Si", 0.437, 0.2653, 0.7201], ["Si", 0.8707, 0.9682, 0.8196], ["O", 0.4175, 0.3565, 0.8804], ["Si", 0.3096, 0.32, 0.5764], ["O", 0.5982, 0.4374, 0.6276], ["Si", 0.4235, 0.8579, 0.5097], ["O", 0.0311, 0.4831, 0.8797], ["O", 0.7373, 0.2668, 0.7906], ["Si", 0.2191, 0.3785, 0.8171], ["O", 0.1608, 0.6461, 0.5589], ["O", 0.9876, 0.1199, 0.5125], ["Si", 0.4365, 0.6932, 0.6285], ["O", 0.1988, 0.144, 0.6694], ["O", 0.0999, 0.4163, 0.6904], ["O", 0.4065, 0.8234, 0.632], ["O", 0.7881, 0.7085, 0.6403], ["O", 0.7381, 0.9345, 0.8208], ["O", 0.6876, 0.9675, 0.5236]]}, "structure_after_r2scan": {"lattice_angstrom": [[11.814, 0.0, 0.0], [0.0, 11.814, 0.0], [0.0, 0.0, 33.075]], "sites_fractional": [["Ga", 0.0177, 0.9818, 0.4338], ["Ga", 0.2399, 0.2754, 0.4444], ["Ga", 0.0043, 0.4784, 0.4384], ["Ga", 0.2493, 0.7747, 0.4394], ["Ga", 0.4757, 0.9792, 0.4486], ["Ga", 0.7988, 0.2938, 0.4487], ["Ga", 0.4778, 0.4338, 0.447], ["Ga", 0.8034, 0.7999, 0.4511], ["As", 0.1269, 0.3732, 0.3941], ["Sb", 0.3758, 0.1351, 0.4059], ["As", 0.1362, 0.8737, 0.3892], ["Sb", 0.3793, 0.6141, 0.4075], ["As", 0.6399, 0.3735, 0.4028], ["Sb", 0.8761, 0.1259, 0.4035], ["As", 0.6355, 0.8842, 0.4078], ["Sb", 0.8863, 0.6396, 0.4048], ["Ga", 0.0049, 0.2427, 0.3552], ["Ga", 0.2515, 0.0137, 0.3547], ["Ga", 0.0106, 0.7477, 0.3535], ["Ga", 0.2473, 0.5065, 0.356], ["Ga", 0.5172, 0.2519, 0.3581], ["Ga", 0.7395, 0.0045, 0.3581], ["Ga", 0.5139, 0.7483, 0.3614], ["Ga", 0.7448, 0.5089, 0.3587], ["As", 0.125, 0.125, 0.3125], ["Sb", 0.375, 0.375, 0.3125], ["As", 0.125, 0.625, 0.3125], ["Sb", 0.375, 0.875, 0.3125], ["As", 0.625, 0.125, 0.3125], ["Sb", 0.875, 0.375, 0.3125], ["As", 0.625, 0.625, 0.3125], ["Sb", 0.875, 0.875, 0.3125], ["Ga", 0.0087, 0.0, 0.2679], ["Ga", 0.2413, 0.25, 0.2679], ["Ga", 0.0087, 0.5, 0.2679], ["Ga", 0.2413, 0.75, 0.2679], ["Ga", 0.5087, 0.0, 0.2679], ["Ga", 0.7413, 0.25, 0.2679], ["Ga", 0.5087, 0.5, 0.2679], ["Ga", 0.7413, 0.75, 0.2679], ["As", 0.125, 0.375, 0.2232], ["Sb", 0.375, 0.125, 0.2232], ["As", 0.125, 0.875, 0.2232], ["Sb", 0.375, 0.625, 0.2232], ["As", 0.625, 0.375, 0.2232], ["Sb", 0.875, 0.125, 0.2232], ["As", 0.625, 0.875, 0.2232], ["Sb", 0.875, 0.625, 0.2232], ["Ga", 0.0087, 0.25, 0.1786], ["Ga", 0.2413, 0.0, 0.1786], ["Ga", 0.0087, 0.75, 0.1786], ["Ga", 0.2413, 0.5, 0.1786], ["Ga", 0.5087, 0.25, 0.1786], ["Ga", 0.7413, 0.0, 0.1786], ["Ga", 0.5087, 0.75, 0.1786], ["Ga", 0.7413, 0.5, 0.1786], ["As", 0.125, 0.125, 0.1339], ["Sb", 0.375, 0.375, 0.1339], ["As", 0.125, 0.625, 0.1339], ["Sb", 0.375, 0.875, 0.1339], ["As", 0.625, 0.125, 0.1339], ["Sb", 0.875, 0.375, 0.1339], ["As", 0.625, 0.625, 0.1339], ["Sb", 0.875, 0.875, 0.1339], ["Ga", 0.0025, 0.0032, 0.0899], ["Ga", 0.237, 0.2528, 0.0925], ["Ga", 0.0082, 0.5089, 0.0874], ["Ga", 0.2418, 0.7419, 0.0869], ["Ga", 0.5054, 0.0061, 0.0898], ["Ga", 0.7405, 0.2437, 0.0911], ["Ga", 0.5039, 0.5059, 0.0868], ["Ga", 0.7413, 0.7474, 0.0874], ["As", 0.1273, 0.3733, 0.047], ["Sb", 0.3779, 0.1465, 0.0485], ["As", 0.1148, 0.8763, 0.0452], ["Sb", 0.3582, 0.6126, 0.0357], ["As", 0.6332, 0.3757, 0.0493], ["Sb", 0.8488, 0.1002, 0.0457], ["As", 0.615, 0.873, 0.0477], ["Sb", 0.877, 0.6299, 0.036], ["Ga", 0.9871, 0.2493, 0.018], ["Ga", 0.2495, 0.0035, 0.0144], ["Ga", 0.9817, 0.7963, 0.9917], ["Ga", 0.2213, 0.4698, 0.9869], ["Ga", 0.5262, 0.2545, 0.0027], ["Ga", 0.6858, 0.0044, 0.9942], ["Ga", 0.4743, 0.7798, 0.0038], ["Ga", 0.7781, 0.451, 0.0021], ["Si", 0.7045, 0.5959, 0.7547], ["Si", 0.9892, 0.3466, 0.8651], ["O", 0.4584, 0.3436, 0.6826], ["Si", 0.677, 0.0733, 0.5539], ["Si", 0.3457, 0.6224, 0.7141], ["Si", 0.2483, 0.4747, 0.5051], ["O", 0.5117, 0.2996, 0.754], ["Si", 0.686, 0.2065, 0.9024], ["O", 0.2244, 0.4968, 0.8394], ["Si", 0.5236, 0.2823, 0.5286], ["Si", 0.5888, 0.2218, 0.7838], ["Si", 0.6629, 0.4465, 0.5854], ["O", 0.521, 0.5031, 0.9119], ["O", 0.2101, 0.2402, 0.5978], ["O", 0.3129, 0.4651, 0.9434], ["O", 0.5366, 0.9137, 0.7262], ["O", 0.3912, 0.5205, 0.7431], ["O", 0.3245, 0.5882, 0.5133], ["Si", 0.072, 0.3744, 0.7378], ["O", 0.4194, 0.0323, 0.6334], ["O", 0.1463, 0.8521, 0.7436], ["O", 0.9079, 0.5829, 0.9382], ["Si", 0.1413, 0.9817, 0.5721], ["Si", 0.0322, 0.5358, 0.9249], ["Si", 0.9012, 0.2395, 0.9473], ["O", 0.3604, 0.6362, 0.5906], ["Si", 0.9582, 0.839, 0.8925], ["O", 0.2526, 0.8181, 0.9331], ["O", 0.8929, 0.407, 0.4624], ["Si", 0.6654, 0.8286, 0.5293], ["O", 0.8705, 0.09, 0.8058], ["O", 0.5348, 0.2179, 0.6239], ["Si", 0.7965, 0.6884, 0.6879], ["O", 0.8682, 0.362, 0.6825], ["O", 0.9473, 0.8806, 0.4725], ["O", 0.7453, 0.1603, 0.8616], ["Si", 0.5471, 0.0839, 0.6321], ["Si", 0.6363, 0.8125, 0.9303], ["Si", 0.2736, 0.6203, 0.8315], ["O", 0.5608, 0.6819, 0.6274], ["O", 0.8938, 0.3129, 0.8317], ["O", 0.9541, 0.2899, 0.5559], ["O", 0.5829, 0.3896, 0.5517], ["O", 0.1959, 0.0635, 0.5381], ["O", 0.8843, 0.7274, 0.8792], ["O", 0.2884, 0.2704, 0.725], ["Si", 0.9892, 0.3651, 0.6584], ["O", 0.3683, 0.136, 0.8692], ["O", 0.6961, 0.7984, 0.5759], ["Si", 0.32, 0.9298, 0.9475], ["Si", 0.5525, 0.0496, 0.7187], ["Si", 0.8567, 0.4558, 0.7179], ["O", 0.4345, 0.7132, 0.745], ["O", 0.997, 0.1674, 0.9699], ["O", 0.0887, 0.8234, 0.8771], ["Si", 0.2454, 0.94, 0.7324], ["O", 0.4787, 0.3202, 0.9568], ["O", 0.3855, 0.8362, 0.4608], ["O", 0.1061, 0.3109, 0.8427], ["Si", 0.8109, 0.2068, 0.8224], ["Si", 0.0509, 0.5954, 0.5309], ["Si", 0.4913, 0.3432, 0.6357], ["O", 0.5684, 0.1385, 0.9075], ["O", 0.7401, 0.4678, 0.7427], ["Si", 0.1208, 0.1186, 0.5014], ["Si", 0.6534, 0.4693, 0.9139], ["O", 0.6211, 0.0309, 0.5964], ["O", 0.0122, 0.6879, 0.7588], ["O", 0.8805, 0.3397, 0.9827], ["O", 0.4055, 0.6057, 0.8186], ["O", 0.5144, 0.321, 0.4822], ["O", 0.6138, 0.0604, 0.6751], ["O", 0.9843, 0.4409, 0.6183], ["Si", 0.6021, 0.8861, 0.8401], ["Si", 0.4676, 0.8484, 0.761], ["Si", 0.1431, 0.72, 0.7551], ["O", 0.2158, 0.6556, 0.719], ["O", 0.5247, 0.9945, 0.8487], ["O", 0.0835, 0.4614, 0.9607], ["Si", 0.2895, 0.6718, 0.5507], ["O", 0.9789, 0.7019, 0.5154], ["Si", 0.426, 0.4093, 0.9257], ["Si", 0.3991, 0.2556, 0.8481], ["Si", 0.1818, 0.748, 0.9008], ["O", 0.5934, 0.5801, 0.7818], ["O", 0.1609, 0.4154, 0.7715], ["O", 0.2391, 0.41, 0.548], ["O", 0.3073, 0.41, 0.4675], ["O", 0.6921, 0.4812, 0.9596], ["O", 0.4381, 0.1252, 0.7123], ["O", 0.7992, 0.6712, 0.7779], ["O", 0.4194, 0.9676, 0.9172], ["Si", 0.8136, 0.6451, 0.9097], ["O", 0.9084, 0.9429, 0.8655], ["O", 0.155, 0.7852, 0.4826], ["Si", 0.1225, 0.1718, 0.6267], ["O", 0.3223, 0.8014, 0.5388], ["O", 0.3695, 0.8972, 0.9929], ["Si", 0.4626, 0.5952, 0.776], ["O", 0.5343, 0.8219, 0.802], ["O", 0.1363, 0.0389, 0.4623], ["O", 0.9514, 0.4256, 0.7515], ["O", 0.7386, 0.7228, 0.9391], ["O", 0.8757, 0.5769, 0.695], ["O", 0.5204, 0.2305, 0.8259], ["O", 0.6775, 0.6622, 0.7123], ["Si", 0.8838, 0.1909, 0.5317], ["O", 0.6896, 0.5791, 0.5782], ["O", 0.065, 0.8895, 0.5472], ["O", 0.1152, 0.6453, 0.922], ["O", 0.743, 0.7604, 0.4984], ["O", 0.5341, 0.7901, 0.5221], ["Si", 0.189, 0.1779, 0.7164], ["O", 0.595, 0.1225, 0.9949], ["O", 0.7938, 0.23, 0.4985], ["O", 0.7867, 0.391, 0.5864], ["O", 0.6165, 0.8117, 0.8804], ["O", 0.3871, 0.6162, 0.6691], ["O", 0.2094, 0.687, 0.7956], ["O", 0.379, 0.379, 0.6108], ["O", 0.1635, 0.2441, 0.4905], ["O", 0.6037, 0.0988, 0.7606], ["O", 0.3474, 0.9092, 0.764], ["O", 0.805, 0.1175, 0.5629], ["O", 0.0711, 0.0636, 0.603], ["O", 0.7768, 0.184, 0.9387], ["O", 0.2746, 0.6987, 0.8701], ["O", 0.8581, 0.7894, 0.7135], ["O", 0.233, 0.0285, 0.9598], ["O", 0.1169, 0.5208, 0.494], ["Si", 0.4715, 0.0604, 0.8871], ["O", 0.9567, 0.5136, 0.549], ["O", 0.9601, 0.8531, 0.9416], ["O", 0.3096, 0.2968, 0.8137], ["O", 0.6695, 0.3412, 0.8964], ["O", 0.7341, 0.5534, 0.8866], ["O", 0.28, 0.9263, 0.6854], ["O", 0.9537, 0.278, 0.9047], ["O", 0.448, 0.9887, 0.5046], ["Si", 0.6814, 0.6924, 0.6052], ["O", 0.6813, 0.9346, 0.9451], ["O", 0.2049, 0.0651, 0.7427], ["O", 0.2348, 0.9304, 0.6037], ["O", 0.5964, 0.1693, 0.5349], ["O", 0.909, 0.8718, 0.7877], ["Si", 0.8945, 0.7602, 0.7604], ["O", 0.0751, 0.2371, 0.7338], ["O", 0.0136, 0.2397, 0.6425], ["Si", 0.0399, 0.8218, 0.5045], ["O", 0.3973, 0.2558, 0.547], ["Si", 0.3285, 0.9318, 0.6393], ["O", 0.5256, 0.7657, 0.9525], ["Si", 0.9196, 0.4079, 0.5766], ["Si", 0.4235, 0.2621, 0.7191], ["Si", 0.8533, 0.9592, 0.8208], ["O", 0.3991, 0.3505, 0.882], ["Si", 0.3051, 0.3174, 0.5756], ["O", 0.5951, 0.4304, 0.628], ["Si", 0.4189, 0.8558, 0.5094], ["O", 0.0085, 0.4761, 0.8807], ["O", 0.7183, 0.2587, 0.7909], ["Si", 0.2, 0.378, 0.8169], ["O", 0.1552, 0.6443, 0.5587], ["O", 0.9868, 0.1149, 0.5135], ["Si", 0.4266, 0.6869, 0.6289], ["O", 0.1891, 0.143, 0.6688], ["O", 0.0854, 0.4141, 0.69], ["O", 0.397, 0.8161, 0.6353], ["O", 0.7755, 0.7077, 0.6407], ["O", 0.7212, 0.9243, 0.8213], ["O", 0.6832, 0.9641, 0.5241]]}, "definitions": "The barrier for holes is the channel's valence edge less the insulator's, and that for electrons is the insulator's conduction edge less the channel's. By our own rule, the glass's valence edge passes over one filled level for every 20 anions, which in oxides usually puts it 0.2 to 0.7 eV under the highest, and with nitrogen can put it further. Its conduction edge passes over up to as many empty levels that are spread over fewer than ten atoms.", "run_times": ["r²SCAN and HSE06 on the channel's crystal in our DFT code (8 atoms): 91 s on 16 vCPUs (AMD EPYC).", "melt, quench and vibrations of the glass with PET-MAD, 6 runs (117 atoms): 2,438 to 2,602 s each on 4 vCPUs (AMD EPYC).", "r²SCAN relaxation of the glass in our DFT code, 6 runs (117 atoms): 114 to 294 s each on 16 vCPUs (AMD EPYC, Intel Xeon).", "levels of the glass in our DFT code, once with HSE06 and twice with dielectric-dependent PBE0, 6 runs (117 atoms): 205 to 374 s each on 16 vCPUs (AMD EPYC, Intel Xeon).", "melt and quench of the insulator on the channel with PET-MAD, 10 runs (259 atoms): 709 to 1,507 s each on 16 vCPUs (AMD EPYC, Intel Xeon).", "r²SCAN relaxation of the stack in our DFT code, 10 runs (259 atoms): 212 to 640 s each on 16 vCPUs (AMD EPYC, Intel Xeon)."]}